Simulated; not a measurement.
{"formula": "BaSrNiIr", "space_group": "R3m", "property": "one free layer's structure and bands, and the energy to peel it off the crystal", "method": {"name": "r²SCAN+rVV10", "program": "dft", "known_error": "In our tests its exfoliation energies lay within the wide scatter of measurements for three crystals and 35% under the one measurement for a fourth, and of gapless layers only graphene has been compared, whose work function it put 0.3 eV too low."}, "notes": ["Those differ slightly, which adds to the error of any difference between the runs, and can by itself fail a check.", "The layer is polar, so its work functions are for its lower face and then its upper one, by the heights in its structure.", "The layer's values leave out spin–orbit coupling.", "The layer was relaxed with about 14 Å of vacuum between its images, keeping its symmetry, and wasn't tested for distortions or unstable vibrations. Its cell is converged to about 0.3% by its stress, with any steps made between relaxations in fixed cells.", "The space group and the ground state are the bulk crystal's, as are the sizes of the errors in the later notes, though their warnings about the method hold for the layer too."], "caution": "Some of these results are doubtful; see the notes after them.", "values": {"exfoliation_energy_meV_per_Å2": 37.8, "exfoliation_energy_meV_per_atom": 145, "layer_band_gap_eV": 0.0, "layer_states_at_fermi_level_per_eV_per_atom": 0.53, "layer_work_function_eV": [2.73, 2.93], "layer_step_in_vacuum_level_eV": 0.2, "layer_magnetic_order": null, "layer_thickness_between_outermost_nuclei_Å": 3.94, "layer_strain_when_freed_percent": 0.5, "layer_spacing_in_the_crystal_Å": 8.21, "shortest_contact_between_layers_Å": 4.86}, "structure": {"free_layer": {"layer_group_in_its_standard_setting": "p3m1", "cell": {"a": 4.231, "b": 4.231, "gamma": 120.0}, "columns": ["element", "x", "y", "height_Å"], "atoms": [["Ba", 0.0, 0.0, -1.968], ["Sr", 0.0, 0.0, 1.968], ["Ni", 0.3333, 0.6667, 0.076], ["Ir", 0.6667, 0.3333, 0.047]], "relaxed_in": "r²SCAN+rVV10"}, "bulk_crystal": {"cell": {"a": 4.209, "c": 24.632}, "sites": [["Ba", "3a", 0, 0, 0], ["Sr", "3a", 0, 0, 0.1627], ["Ni", "3a", 0, 0, 0.4181], ["Ir", "3a", 0, 0, 0.7503]], "relaxed_in": "r²SCAN+rVV10", "starting_structure": "a calculated one from the Alexandria database"}}, "ground_state": {"method": "r²SCAN+rVV10", "program": "dft", "energy_above_hull_meV_per_atom": 15, "magnetic_order": "ferromagnetic", "kind_of_order_is_decided_in_this_method": false}, "notes_on_the_results": {"notes": ["The crystal's moments died in the free layer, and its values are without them. But its runs passed through a lower state on the way, so it may well be magnetic, and no order is given.", "The shortest contact between the crystal's layers is Ba–Sr, which may be partly a chemical bond, unlike those in the van der Waals crystals of our tests.", "The remaining notes are on the crystal's structure and ground state.", "The magnetic order is undecided, since a rougher run with opposed spins, which are slight within the atomic spheres, ended near or below parallel spins and wasn't followed up. DFT often gives a metal weak moments that the real one lacks, so this one's may not be real."]}, "run_times": {"this_property": ["r²SCAN+rVV10 single point, 5 runs (4 atoms, 1,352 k-points, spin-polarised): 45 s to 2.3 min each on 16 vCPUs (AMD EPYC), summing to 6.1 min.", "r²SCAN+rVV10 single point, 3 runs (4 atoms, 169 k-points, cell with vacuum): from 24 s to 1.8 min (spin-polarised) on 4 vCPUs (AMD EPYC), summing to 3.4 min.", "r²SCAN+rVV10 relaxation in a fixed cell, 2 runs (4 atoms, 169 k-points, spin-polarised, cell with vacuum, 5 steps): 98 s to 2.0 min each on 16 vCPUs (AMD EPYC).", "r²SCAN+rVV10 relaxation in a fixed cell, 2 runs (4 atoms, 169 k-points, cell with vacuum, 4 steps): 46 to 60 s each on 4 vCPUs (AMD EPYC).", "r²SCAN+rVV10 single point with band energies (4 atoms, 169 k-points, bands at 115 k-points, cell with vacuum): 32 s on 4 vCPUs (AMD EPYC).", "Together these used 3.0 vCPU-hours."]}}